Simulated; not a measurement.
{"formula": "ZrPd", "space_group": "Cmcm", "property": "phonon spectrum", "method": {"name": "harmonic phonons by finite displacements in r²SCAN", "program": "Our DFT code for the forces and phonopy 4.13 for the interpolation, with our own scripts for the force constants and sums", "known_error": "In our tests of r²SCAN, 11 of 136 crystals with a measured structure had an imaginary mode, and in 7 crystals whose lowest mode was at 20i to 73i cm⁻¹, VASP's lay within 9 cm⁻¹ of it."}, "notes": ["The force constants are from frozen waves at 12 distinct wavevectors, on a superlattice that is at least 10 Å across. The softest waves were calculated again with more k-points.", "The electrons are smeared by 0.15 eV, which weakens any anomaly that comes from the Fermi surface.", "The zone's boundary is listed only where a wave doubles the cell.", "In a metal an imaginary mode can depend on the functional: in our test on a compound without moments, one of about 70i cm⁻¹ in r²SCAN was a real 75 in PBEsol.", "The k-points can move a metal's low modes far: in our tests a denser mesh raised one by half in one metal, and made a large imaginary one real in another.", "The dispersion's lines are in the reciprocal axes of the conventional cell, and run from Γ up to the wave that doubles the primitive cell. A point with * is interpolated, which is least sure for the lowest branches, and can make a real mode imaginary.", "A negative frequency is an imaginary one.", "Wavevectors q are in the reciprocal axes of the conventional cell. After ≡ comes the shortest equivalent one."], "caution": "Some of these results are doubtful; see the notes after them.", "values": {"has_imaginary_modes": true, "most_imaginary_frequency_cm-1": -17, "most_imaginary_at": "q = (1/2, 1/2, 1/2)", "highest_frequency_cm-1": 208, "optical_frequencies_at_gamma_cm-1": [103, 131, 132, 146, 147, 150, 158, 181, 184], "frequencies_at_zone_boundary_cm-1": {"q = (1/2, 1/2, 1/2)": [-17, -17, 102, 102, 131, 131, 151, 151, 170, 170, 193, 193], "q = (1, 0, 0) ≡ (0, 1, 0)": [26, 78, 78, 94, 121, 137, 147, 154, 155, 167, 181, 185], "q = (1/2, 1/2, 0)": [76, 108, 109, 116, 119, 132, 142, 158, 160, 164, 195, 208], "q = (1, 0, 1/2) ≡ (0, 1, 1/2)": [96, 96, 108, 108, 110, 110, 130, 130, 174, 174, 195, 195], "q = (0, 0, 1/2)": [97, 97, 106, 106, 137, 137, 143, 143, 158, 158, 186, 186]}, "dispersion_cm-1": {"(ζ, 0, 0)": {"ζ = 0": [0, 0, 0, 103, 131, 132, 146, 147, 150, 158, 181, 184], "ζ = 1/4*": [40, 71, 86, 112, 136, 137, 142, 145, 161, 166, 172, 181], "ζ = 1/2": [89, 90, 107, 113, 129, 136, 137, 148, 159, 170, 196, 204], "ζ = 3/4*": [81, 97, 100, 112, 120, 138, 145, 148, 162, 174, 178, 186], "ζ = 1": [26, 78, 78, 94, 121, 137, 147, 154, 155, 167, 181, 185]}, "(0, ζ, 0)": {"ζ = 0": [0, 0, 0, 103, 131, 132, 146, 147, 150, 158, 181, 184], "ζ = 1/4*": [7, 23, 40, 100, 127, 133, 144, 151, 155, 158, 180, 184], "ζ = 1/2": [15, 46, 78, 91, 117, 134, 146, 152, 157, 165, 178, 185], "ζ = 3/4*": [23, 66, 82, 104, 108, 136, 149, 153, 156, 168, 179, 185], "ζ = 1": [26, 78, 78, 94, 121, 137, 147, 154, 155, 167, 181, 185]}, "(0, 0, ζ)": {"ζ = 0": [0, 0, 0, 103, 131, 132, 146, 147, 150, 158, 181, 184], "ζ = 1/8*": [27, 31, 48, 106, 131, 132, 138, 151, 157, 158, 180, 183], "ζ = 1/4*": [52, 61, 90, 114, 128, 131, 132, 156, 157, 164, 180, 183], "ζ = 3/8*": [76, 86, 112, 116, 127, 134, 134, 151, 152, 170, 179, 187], "ζ = 1/2": [97, 97, 106, 106, 137, 137, 143, 143, 158, 158, 186, 186]}}, "density_of_states": {"bin_width_cm-1": 20, "percent_of_modes": [0, 2, 4, 6, 9, 13, 19, 17, 16, 14, 1], "percent_imaginary": 0.2}, "mean_frequency_cm-1": null, "zero_point_energy_meV_per_atom": null, "vibrational_entropy_J_per_K_mol_atoms": null, "isochoric_heat_capacity_J_per_K_mol_atoms": null}, "structure": {"cell": {"a": 3.369, "b": 10.413, "c": 4.338}, "sites": [["Zr", "4c", 0, 0.1408, 0.25], ["Pd", "4c", 0, 0.4109, 0.25]], "relaxed_in": "r²SCAN", "starting_structure": "a calculated one from the Materials Project"}, "ground_state": {"method": "r²SCAN", "program": "our DFT code", "energy_above_hull_meV_per_atom": 0, "magnetic_order": "none"}, "notes_on_the_results": {"notes": ["There are imaginary modes at 2 of the 12 wavevectors that were calculated. The lowest calculated mode is 17i cm⁻¹ at q = (1/2, 1/2, 1/2). It has 62% of its kinetic energy on Pd and 38% on Zr. Pd moves furthest. So the crystal, as calculated, would probably distort at 0 K, unless zero-point motion prevents it. Heat can make such a structure stable, which harmonic phonons can't show.", "The sums over the modes don't count as values, since they need every mode to be real. With every imaginary mode, which is 0.2% of all, taken as a real one of the same size, the sums over the zone give a mean frequency of 133 cm⁻¹, a zero-point energy of 24.7 meV per atom, and at 298 K an entropy of 38.3 and a heat capacity of 24.0 J/(K·mol of atoms)."]}, "run_times": {"this_property": ["Our DFT code, r²SCAN single point (4 atoms, 2,304 k-points): 22 s on 4 vCPUs (AMD EPYC).", "Our DFT code, r²SCAN single point, 48 runs: from 23 s (4 atoms, 2,304 k-points) to 2.9 min (16 atoms, 576 k-points) on 16 vCPUs (AMD EPYC), summing to 64 min.", "phonopy, phonon spectrum and thermal properties from given force constants (4 atoms): 2 s on 4 vCPUs (Intel Xeon).", "phonopy, phonon density of states from given force constants (4 atoms): 2 s on 4 vCPUs (Intel Xeon).", "phonopy, phonon dispersion from given force constants (4 atoms): 2 s on 4 vCPUs (Intel Xeon).", "Together these used 17 vCPU-hours."]}}